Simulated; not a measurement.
{"formula": "SrCa5Cd3", "space_group": "P6_3/mcm", "property": "vacancy", "of": {"defect": "Cd vacancy", "charge": 0}, "method": {"name": "r²SCAN supercell, relaxed in a fixed cell", "program": "dft", "known_error": "In 25 pure metals the vacancy's energy was 0.3 eV from the measured one on average and up to 1.1 eV off; no alloy or metallic compound was checked, and of magnetic compounds only two oxides, whose O vacancies were 0.3 and 0.9 eV too high."}, "caution": "Some of these results are doubtful; see the notes after them.", "structure": {"cell": {"a": 9.813, "c": 7.147}, "sites": [["Sr", "2b", 0, 0, 0], ["Ca", "4d", "1/3", "2/3", 0], ["Ca", "6g", 0.3391, 0, 0.25], ["Cd", "6g", 0.6663, 0, 0.25]], "relaxed_in": "r²SCAN", "starting_structure": "a calculated one from the Alexandria database"}, "values": {"formation_energy_with_its_atom_put_in_its_element_eV": null, "element_as": null, "change_of_net_moment_muB": null}, "ground_state": {"method": "r²SCAN", "program": "dft", "energy_above_hull_meV_per_atom": 54, "magnetic_order": "none"}, "notes_on_the_results": {"notes": ["Another defect let the crystal relax to a form that is 10 meV per atom lower, so the crystal may be unstable, though in a metal so small a gain may come from the sampling of k-points.", "Its energy isn't settled. Of the 36 atoms over 5.7 Å away, it moves 10 by more than the 0.5 Å that is allowed. The largest such move is Sr's 0.73 Å, so the supercell may be too small for it, or the crystal unstable. In a supercell of 54 atoms that repeats every 9.8 Å, the calculation gave 0.43 eV for the vacancy, against hcp Cd (space group P6_3/mmc). The vacancy is set against the supercell relaxed without it, which lies 0.06 eV under the undistorted crystal. A lone vacancy's energy in this crystal may be very different, so nothing here counts as a value. A learned potential (PET-OMat) gave DFT its first guess."]}, "run_times": {"this_property": ["The learned potential PET-OMat, relaxations of a supercell with a vacancy (53 atoms, 1 defect position): 62 s on 16 vCPUs (AMD EPYC).", "r²SCAN relaxation in a fixed cell, 3 runs (18 k-points): from 80 s (53 atoms, 4 steps) to 3.8 min (53 atoms, 9 steps) on 16 vCPUs (Intel Xeon), summing to 6.9 min.", "r²SCAN single point, 4 runs: from 24 s (18 atoms, 324 k-points) to 2.7 min (54 atoms, 108 k-points) on 16 vCPUs, summing to 4.9 min.", "r²SCAN single point (18 atoms, 54 k-points): 23 s on 4 vCPUs (Intel Xeon).", "Together these used 3.5 vCPU-hours.", "Its runs, timed or not, include those on the perfect crystal, but not any shared ones behind its element's energy."]}}